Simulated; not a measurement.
{"material": "amorphous SiO₂/largely crystalline HfO₂ with an oxide layer of 50% Ba and 50% Y", "family": "dipole layers between amorphous silica and largely crystalline hafnia", "design": {"dopant": "Y", "codopant": "Ba", "share": 50}, "added_cations_1e14_per_cm2": {"Ba": 3.63, "Y": 3.63}, "method": "Learned potentials made this structure. NEP89 quenched the two films, and PET-MAD relaxed them, and then, with every mass set to 25 u, melted the middle of the stack at 5000 K, held it at 3200 K for 4.5 ps, cooled it to 1400 K in 9 ps and then to 100 K, and relaxed it. r²SCAN at 500 eV (PAW, Γ point, dipole correction) then relaxed it for up to 12 steps, towards 0.12 eV/Å. Atoms tagged 0 stayed where the potentials put them, and those tagged 2 moved as one body. The undoped stacks' and crystalline oxides' values were calculated beforehand in the DFT code, with the same PAW files. A threshold shift is the vacuum step of a blank, which is the same stack with a layer of HfO₂, less this stack's.", "check_against_measurements": "This method missed its check: for six elements, differences between mean shifts were 0.32 V off, where 0.25 was allowed and predicting no change gives 0.44. That supports a large change's direction, and not its size. The other quantities are unchecked. No measured shift was compared for Ba. Measured with Y alone, in other stacks: −0.14 V for 0.1 nm of its oxide, and −0.22 V for 0.7 nm (Zheng et al., IEEE Transactions on Electron Devices, 2022).", "limits": "There is no silicon channel, gate metal or fixed charge, and the layer was put at the interface by hand. The potentials have no explicit long-range electrostatics. PET-MAD's energies favour large dipoles more than r²SCAN's do, so it probably exaggerates differences between layers. The slab's free faces can set its gap. The melt's height is fixed by an assumed volume for each oxide, which the added thickness mostly repeats.", "note": "This is one small glass. Its step scatters from glass to glass by 0.6 to 1.2 V, depending on the layer, so only the mean of many is a prediction. A state's shares are as the DFT code divides it among the atoms, and another division would give other shares.", "zero_of_the_shifts": "The blank only adds HfO₂ to HfO₂, which should shift nothing, yet its vacuum step lies 0.26 ± 0.05 V from that of the stack with no layer, for an unknown cause. So the zero of these shifts is unsure by about that much, and those from the blank were mostly more negative than the measured ones.", "threshold_shift_of_all_cells_V": {"mean": -1.091, "standard_error": 0.063, "cells": 128, "mean_from_the_stack_with_no_layer": -0.827}, "r2SCAN": {"vacuum_step_hafnia_less_silica_eV": 0.59, "slab_gap_eV": 3.561, "highest_filled_state_shares": {"O": 0.94, "Si": 0.0, "Hf": 0.05, "Ba": 0.0, "Y": 0.0}, "lowest_empty_state_shares": {"O": 0.69, "Si": 0.26, "Hf": 0.02, "Ba": 0.02, "Y": 0.01}, "threshold_shift_V": -2.267, "largest_force_left_eV_per_angstrom": 0.066, "dopants": {"Ba": {"effective_coordination_number": 5.09, "oxygen_bond_angstrom": 2.673, "share_of_its_oxygens_on_Si": 0.42, "share_of_its_oxygens_on_Hf": 0.58}, "Y": {"effective_coordination_number": 5.48, "oxygen_bond_angstrom": 2.262, "share_of_its_oxygens_on_Si": 0.22, "share_of_its_oxygens_on_Hf": 0.83}}, "Si_O_Si_bridges": 44, "oxygens_on_one_Si": 8, "O_O_bonds": 0}, "structure_from_the_learned_potentials": {"cell_angstrom": [10.5, 10.5, 30.0], "elements": "O O O O Si O O Si Si Si O O Si O O O O Si Si O O O O O Si Si O Si O O O O O Si Si Si O Si Si Si Si O O O O O O Si O O O O O O O O O O Si Si Si O O Si O O Si O O O Si O O O Hf O O Hf O O O Hf O O Hf O Hf Hf O O O O Hf Hf Hf O O O Hf Hf O O O O O O O Hf Hf Hf Hf O O Hf Hf O O O O Hf O O Hf Hf O Hf O Hf O O O Hf O O O O O O Hf O O O O O Ba Ba Y O Ba O Y Ba O Y O O Y O O O O O", "tags": "010010111110011101101110100110101000000001110010011010100001000001101110212112121222212221121112211222222211111112221111121121121212121222221211111111111111111111", "positions_angstrom": [[6.782, 2.084, 7.695], [9.494, 8.016, 11.009], [2.41, 1.189, 8.492], [6.141, 0.869, 5.455], [0.182, 7.211, 11.919], [6.708, 7.78, 6.723], [5.001, 7.859, 12.222], [8.974, 1.268, 12.1], [10.382, 5.145, 9.977], [5.433, 9.142, 13.147], [2.149, 3.319, 12.241], [4.824, 8.987, 5.576], [7.979, 6.825, 7.141], [4.659, 2.135, 12.134], [4.918, 6.043, 10.111], [0.831, 6.162, 10.774], [10.348, 5.186, 8.377], [2.465, 0.37, 9.888], [8.437, 7.276, 10.052], [9.706, 1.882, 8.097], [1.509, 1.238, 10.841], [6.899, 8.82, 13.907], [8.817, 5.651, 10.259], [5.014, 4.557, 7.892], [5.149, 0.87, 11.268], [10.426, 5.354, 6.761], [1.465, 5.712, 6.31], [0.904, 2.582, 11.499], [2.064, 9.349, 9.555], [2.702, 5.34, 8.587], [0.131, 3.618, 10.494], [10.083, 3.88, 6.205], [6.754, 5.236, 15.003], [9.359, 0.531, 8.932], [7.016, 2.098, 6.082], [4.957, 0.007, 6.183], [5.346, 5.989, 5.633], [6.513, 0.741, 8.552], [1.21, 9.049, 8.215], [5.143, 7.518, 6.243], [9.977, 2.309, 6.551], [6.91, 7.674, 10.392], [8.906, 10.408, 12.981], [7.745, 2.23, 12.24], [9.336, 6.486, 6.266], [7.905, 10.429, 8.57], [3.877, 0.189, 10.593], [2.366, 6.455, 7.46], [0.948, 1.643, 6.216], [5.942, 10.317, 12.14], [6.08, 1.307, 9.997], [7.331, 5.355, 7.331], [1.231, 8.19, 12.531], [8.602, 1.874, 5.742], [3.959, 3.744, 10.341], [1.222, 7.476, 8.005], [6.362, 3.542, 5.682], [3.753, 7.246, 7.106], [2.174, 0.802, 6.896], [5.818, 6.826, 11.273], [5.979, 4.816, 6.612], [10.334, 9.829, 8.49], [5.356, 10.391, 7.781], [4.13, 4.898, 9.208], [1.809, 9.721, 6.868], [9.878, 6.252, 12.983], [3.75, 3.482, 11.987], [3.577, 0.885, 6.076], [9.3, 0.908, 10.506], [4.312, 4.483, 13.085], [8.22, 9.838, 14.344], [8.545, 7.534, 8.461], [7.557, 5.56, 22.718], [9.091, 1.889, 20.88], [2.305, 6.679, 23.015], [2.247, 6.738, 20.872], [4.248, 2.75, 15.751], [9.307, 1.427, 23.016], [7.651, 0.881, 18.281], [7.555, 8.086, 22.526], [5.936, 6.578, 20.819], [4.055, 4.095, 24.115], [4.047, 2.839, 22.532], [5.806, 8.052, 24.478], [2.305, 1.43, 23.016], [0.479, 1.208, 18.758], [5.808, 6.678, 23.01], [4.055, 9.344, 24.113], [2.308, 5.245, 24.545], [5.63, 4.583, 17.201], [1.775, 5.38, 18.172], [0.552, 8.085, 22.529], [7.468, 0.229, 20.08], [7.633, 5.066, 16.889], [3.996, 1.75, 20.012], [5.809, 5.244, 24.539], [0.554, 2.836, 22.534], [3.279, 5.25, 15.879], [2.956, 3.498, 17.301], [5.807, 1.428, 23.015], [9.306, 2.8, 24.487], [2.303, 8.052, 24.484], [5.806, 10.492, 24.542], [2.307, 10.494, 24.543], [4.055, 0.313, 22.723], [7.555, 2.836, 22.531], [8.921, 6.337, 15.967], [8.448, 4.185, 20.939], [5.451, 5.282, 19.161], [0.441, 2.371, 20.314], [7.79, 7.621, 19.962], [6.268, 9.105, 19.808], [3.384, 10.202, 19.715], [0.556, 9.341, 24.114], [7.556, 9.34, 24.112], [9.307, 10.49, 24.543], [7.156, 6.415, 18.4], [9.659, 7.269, 18.561], [1.32, 2.9, 16.575], [1.947, 10.188, 18.192], [9.088, 6.222, 20.902], [7.557, 0.311, 22.725], [0.786, 6.377, 19.563], [4.873, 4.452, 15.07], [9.305, 8.049, 24.481], [10.032, 8.027, 16.718], [1.071, 7.31, 15.827], [7.558, 4.094, 24.111], [5.8, 1.326, 20.826], [9.305, 5.243, 24.541], [4.36, 9.607, 14.193], [0.557, 4.092, 24.118], [2.254, 1.816, 20.931], [5.805, 2.803, 24.483], [8.81, 9.314, 20.21], [0.557, 0.309, 22.724], [0.558, 5.558, 22.725], [2.305, 2.803, 24.488], [9.308, 6.677, 23.012], [4.047, 8.088, 22.529], [10.309, 4.209, 19.961], [4.055, 5.562, 22.724], [7.904, 0.444, 15.438], [3.075, 9.462, 16.757], [7.078, 3.78, 10.595], [0.507, 4.8, 15.09], [9.361, 1.413, 17.084], [3.312, 1.579, 18.077], [1.709, 9.707, 14.318], [8.782, 3.508, 16.766], [8.008, 6.72, 13.93], [5.288, 0.438, 16.423], [1.63, 8.187, 18.655], [4.101, 8.206, 20.286], [6.704, 5.867, 12.193], [4.336, 6.832, 18.621], [2.872, 7.156, 17.07], [0.187, 9.962, 16.832], [9.154, 8.638, 14.875], [4.064, 3.711, 19.318], [7.13, 4.082, 19.65], [10.364, 2.054, 12.617]]}, "structure_after_r2SCAN": {"cell_angstrom": [10.5, 10.5, 30.0], "elements": "O O O O Si O O Si Si Si O O Si O O O O Si Si O O O O O Si Si O Si O O O O O Si Si Si O Si Si Si Si O O O O O O Si O O O O O O O O O O Si Si Si O O Si O O Si O O O Si O O O Hf O O Hf O O O Hf O O Hf O Hf Hf O O O O Hf Hf Hf O O O Hf Hf O O O O O O O Hf Hf Hf Hf O O Hf Hf O O O O Hf O O Hf Hf O Hf O Hf O O O Hf O O O O O O Hf O O O O O Ba Ba Y O Ba O Y Ba O Y O O Y O O O O O", "tags": "010010111110011101101110100110101000000001110010011010100001000001101110212112121222212221121112211222222211111112221111121121121212121222221211111111111111111111", "positions_angstrom": [[6.782, 2.084, 7.695], [9.446, 7.924, 11.021], [2.41, 1.189, 8.492], [6.141, 0.869, 5.455], [0.109, 7.083, 11.935], [6.708, 7.78, 6.723], [4.897, 7.891, 12.102], [8.991, 1.131, 12.127], [10.3, 5.076, 9.971], [5.412, 9.108, 13.064], [2.103, 3.31, 12.174], [4.824, 8.987, 5.576], [7.979, 6.825, 7.141], [4.596, 2.074, 12.095], [4.872, 6.063, 10.073], [0.764, 6.066, 10.766], [10.348, 5.186, 8.377], [2.472, 0.348, 9.878], [8.392, 7.226, 10.042], [9.706, 1.882, 8.097], [1.508, 1.206, 10.824], [6.867, 8.685, 13.769], [8.727, 5.583, 10.201], [5.014, 4.557, 7.892], [5.142, 0.832, 11.239], [10.426, 5.354, 6.761], [1.465, 5.712, 6.31], [0.861, 2.533, 11.476], [2.065, 9.333, 9.547], [2.702, 5.34, 8.587], [0.036, 3.541, 10.48], [10.083, 3.88, 6.205], [6.696, 4.931, 14.873], [9.359, 0.531, 8.932], [7.016, 2.098, 6.082], [4.957, 0.007, 6.183], [5.346, 5.989, 5.633], [6.513, 0.741, 8.552], [1.21, 9.049, 8.215], [5.143, 7.518, 6.243], [9.977, 2.309, 6.551], [6.866, 7.663, 10.326], [8.989, 10.228, 12.944], [7.746, 2.057, 12.334], [9.336, 6.486, 6.266], [7.905, 10.429, 8.57], [3.891, 0.131, 10.549], [2.366, 6.455, 7.46], [0.948, 1.643, 6.216], [5.969, 10.281, 12.077], [6.071, 1.317, 9.986], [7.331, 5.355, 7.331], [1.173, 8.049, 12.528], [8.602, 1.874, 5.742], [3.957, 3.721, 10.311], [1.222, 7.476, 8.005], [6.362, 3.542, 5.682], [3.753, 7.246, 7.106], [2.174, 0.802, 6.896], [5.758, 6.855, 11.216], [5.979, 4.816, 6.612], [10.334, 9.829, 8.49], [5.356, 10.391, 7.781], [4.13, 4.898, 9.208], [1.809, 9.721, 6.868], [9.769, 6.084, 12.921], [3.711, 3.444, 11.946], [3.577, 0.885, 6.076], [9.308, 0.868, 10.51], [4.327, 4.402, 13.036], [8.21, 9.633, 14.261], [8.545, 7.534, 8.461], [7.36, 5.022, 22.51], [8.892, 1.393, 20.663], [2.108, 6.141, 22.807], [2.043, 6.251, 20.625], [4.134, 2.347, 15.625], [9.11, 0.889, 22.808], [7.568, 0.448, 18.105], [7.358, 7.548, 22.318], [5.728, 6.096, 20.64], [3.858, 3.557, 23.907], [3.85, 2.301, 22.324], [5.609, 7.514, 24.27], [2.108, 0.892, 22.808], [0.366, 0.795, 18.589], [5.611, 6.14, 22.802], [3.858, 8.806, 23.904], [2.111, 4.707, 24.336], [5.565, 4.172, 17.027], [1.538, 4.869, 17.952], [0.356, 7.547, 22.32], [7.326, -0.216, 19.895], [7.556, 4.741, 16.755], [3.815, 1.303, 19.854], [5.612, 4.706, 24.33], [0.357, 2.298, 22.325], [3.144, 4.803, 15.784], [2.73, 3.025, 17.108], [5.61, 0.89, 22.806], [9.11, 2.262, 24.278], [2.106, 7.514, 24.276], [5.609, 9.954, 24.333], [2.11, 9.956, 24.334], [3.858, -0.225, 22.514], [7.358, 2.298, 22.322], [8.825, 6.058, 15.889], [8.248, 3.672, 20.768], [5.275, 4.841, 18.99], [0.258, 1.907, 20.164], [7.649, 7.178, 19.828], [6.126, 8.648, 19.606], [3.229, 9.731, 19.548], [0.359, 8.803, 23.905], [7.36, 8.802, 23.903], [9.11, 9.952, 24.335], [6.964, 5.999, 18.268], [9.452, 6.812, 18.438], [1.149, 2.372, 16.285], [1.823, 9.764, 18.028], [8.901, 5.71, 20.714], [7.36, -0.227, 22.516], [0.555, 5.841, 19.388], [4.81, 4.078, 15.061], [9.108, 7.511, 24.273], [10.007, 7.677, 16.659], [0.944, 6.932, 15.636], [7.361, 3.556, 23.903], [5.624, 0.84, 20.616], [9.108, 4.705, 24.332], [4.356, 9.596, 14.109], [0.36, 3.554, 23.909], [2.066, 1.311, 20.735], [5.608, 2.265, 24.274], [8.663, 8.871, 20.063], [0.36, -0.229, 22.515], [0.361, 5.02, 22.516], [2.108, 2.265, 24.28], [9.111, 6.139, 22.803], [3.85, 7.55, 22.32], [10.13, 3.734, 19.778], [3.858, 5.024, 22.515], [7.864, 0.266, 15.305], [3.003, 9.003, 16.636], [7.003, 3.748, 10.88], [0.313, 4.433, 14.992], [9.31, 1.102, 16.926], [3.124, 1.12, 17.905], [1.695, 9.545, 14.33], [8.74, 3.21, 16.633], [7.916, 6.545, 13.928], [5.259, 0.085, 16.429], [1.315, 7.746, 18.35], [3.998, 7.756, 20.117], [6.621, 5.904, 12.158], [4.147, 6.37, 18.445], [2.7, 6.725, 16.901], [0.132, 9.634, 16.634], [9.043, 8.389, 14.852], [3.909, 3.244, 19.095], [6.937, 3.609, 19.488], [10.361, 1.973, 12.616]]}, "run_times": ["melt and quench of 2 cells with the learned potential PET-MAD, 64 runs (162 atoms): 2,029 to 4,530 s each on 4 vCPUs (AMD EPYC, Intel Xeon).", "r²SCAN relaxation, 128 runs (162 atoms): 105 to 1,453 s each on 16 vCPUs (AMD EPYC, Intel Xeon).", "HSE06 single point, 4 runs (162 atoms): 361 to 460 s each on 16 vCPUs (AMD EPYC)."]}